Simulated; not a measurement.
{"formula": "Li2TiF6", "space_group": "P4_2/mnm", "property": "Seebeck coefficient against doping and temperature", "of": {"carriers": "electrons"}, "method": {"name": "Boltzmann equation at a constant relaxation time, on r²SCAN's bands with spin–orbit coupling", "program": "The DFT code and BoltzTraP2 26.3.1", "known_error": "In our only tests with gaps over 1 eV in r²SCAN, on three oxides and TiCoSb, whose gaps reach 2.2 eV, it fell short of all 14 measured coefficients, typically by a third. Our checks add no k-points between the lines that a note describes, so a value can occasionally be off by several times what they show, above all where many bands cross near an edge, as in a supercell."}, "notes": ["Each mass is that of one parabolic band with as many electrons and the same conductivity or Seebeck coefficient.", "The values without an axis are for grains of all orientations side by side.", "While one sign of carrier conducts, the coefficient depends on how the relaxation time changes with energy, and not on its length. The second set of values has scattering in proportion to the density of states, which in doped crystals missed measurements by more, nearly always falling short, and sometimes had the wrong sign.", "Doping only moves the Fermi level in the static crystal's bands, which is crude at 10²¹ per cm³. Phonon drag and polarons are left out, and whether the crystal can be so doped or so heated isn't calculated.", "The remaining notes are on the crystal's structure and ground state.", "The gap of a halide in r²SCAN is typically 25 to 35% too narrow, by our tests."], "caution": "Some of these results are doubtful; see the notes after them.", "structure": {"cell": {"a": 4.623, "c": 8.876}, "sites": [["Li", "4e", 0, 0, 0.3384], ["Ti", "2a", 0, 0, 0], ["F", "4f", 0.2874, 0.2874, 0], ["F", "8j", 0.3056, 0.3056, 0.3452]], "relaxed_in": "r²SCAN", "starting_structure": "a measured one from the Crystallography Open Database"}, "values": {"net_doping_per_cm3": [1e+18, 1e+19, 1e+20, 1e+21], "seebeck_coefficient_microvolt_per_K": {"300 K": [-870, -672, -474, -276], "600 K": [-927, -729, -530, -332], "900 K": [-945, -746, -548, -349]}, "seebeck_coefficient_with_scattering_by_density_of_states_microvolt_per_K": {"300 K": [-839, -641, -443, -246], "600 K": [-918, -720, -521, -323], "900 K": [-944, -745, -547, -348]}, "seebeck_coefficient_by_axis_microvolt_per_K": {"a": {"300 K": [-887, -689, -490, -292], "600 K": [-940, -742, -544, -345], "900 K": [-955, -756, -558, -359]}, "c": {"300 K": [-850, -652, -453, -255], "600 K": [-906, -707, -509, -310], "900 K": [-925, -727, -528, -329]}}, "conductivity_over_relaxation_time_1e18_per_ohm_m_s": {"300 K": [0.0005, 0.005, 0.049, 0.47], "600 K": [0.00024, 0.0024, 0.024, 0.24], "900 K": [0.00017, 0.0017, 0.016, 0.16]}, "conductivity_over_relaxation_time_by_axis_1e18_per_ohm_m_s": {"a": {"300 K": [0.00041, 0.0041, 0.041, 0.39], "600 K": [0.00023, 0.0023, 0.023, 0.22], "900 K": [0.00016, 0.0016, 0.016, 0.16]}, "c": {"300 K": [0.00067, 0.0067, 0.067, 0.62], "600 K": [0.00028, 0.0028, 0.028, 0.27], "900 K": [0.00017, 0.0017, 0.017, 0.17]}}, "fermi_level_above_the_conduction_band_bottom_eV": {"300 K": [-0.22, -0.16, -0.1, -0.04], "600 K": [-0.49, -0.37, -0.25, -0.13], "900 K": [-0.77, -0.59, -0.42, -0.24]}, "conductivity_mass_in_electron_masses": {"300 K": [57, 57, 57, 60], "600 K": [120, 120, 120, 120], "900 K": [170, 170, 170, 170]}, "seebeck_mass_in_electron_masses": {"300 K": [19, 19, 18, 18], "600 K": [14, 14, 14, 14], "900 K": [11, 11, 11, 11]}, "highest_power_factor_over_relaxation_time_1e10_W_per_m_K2_s": {"300 K": 3.6, "600 K": 2.6, "900 K": 2.0}, "doping_at_that_power_factor_per_cm3": {"300 K": 1e+21, "600 K": 1e+21, "900 K": 1e+21}, "seebeck_coefficient_at_that_power_factor_microvolt_per_K": {"300 K": -276, "600 K": -332, "900 K": -349}, "gap_of_these_bands_eV": 5.1}, "ground_state": {"method": "r²SCAN", "program": "dft", "energy_above_hull_meV_per_atom": 0, "magnetic_order": "none"}, "notes_on_the_results": {"notes": ["The electrons are so heavy that they may hop rather than move in bands, which the calculation assumes.", "The bands have a gap of 5.10 eV, against a gap of 5.11 eV without spin–orbit coupling.", "Within 0.3 eV of their bottom, the conduction bands have minima at Γ (one valley), at R (2 valleys, 0.03 eV higher), at M (one valley, shared by 2 bands, 0.07 eV higher), at a point near k = (0.33, 0.33, 0) (one valley, 0.12 eV higher) and further off at other points. Here k is in the reciprocal axes of the conventional cell. Valleys with a barrier of under 15 meV between them count as one. Where two bands cross, the interpolation can make the crossing look like a valley.", "The sums count the calculated bands' states within 1.2 eV of the band edges, with BoltzTraP2's limit on the Fermi function's argument (fd._FD_XMAX) set to 60. For the second set, our script finds the mean squared velocity at each energy in bins of 0.005 meV, on up to eight randomly shifted k-meshes.", "BoltzTraP2 interpolated the bands from 140 k-points that symmetry leaves distinct, and misses further points near the edges by about 1 meV. The crystal's lattice planes lie up to 8.9 Å apart, so each k-point near a band edge was put on a line of 12 across the zone, at right angles to those planes. As a check, the sums were repeated with lines of half as many, and with a Fourier series that is smoother from one line to the next, each time with other random shifts. That changes the given tables of Seebeck coefficients and conductivities by 2% or less, with a coefficient's size taken as at least 86 μV/K and at most 500.", "The highest power factor is sought among the dopings of 10¹⁷ to 10²¹ per cm³ that give the coefficient the carriers' own sign, and leave the Fermi level within 0.5 eV of the gap. At 300, 600 and 900 K it is still rising at one of those limits."]}, "run_times": {"this_property": ["r²SCAN+SOC single point with band energies, 2 runs (18 atoms, 75 k-points): 7 s (bands at 34 k-points) and 10 s (bands at 30 k-points) on 16 vCPUs (AMD EPYC).", "r²SCAN+SOC single point with band energies (18 atoms, 75 k-points, bands at 110 k-points): 24 s on 16 vCPUs (Intel Xeon).", "BoltzTraP2, band interpolation and Boltzmann transport, 3 runs (18 atoms, 22 bands): from 21 s (140 irreducible k-points) to 43 s (77 irreducible k-points) on 4 vCPUs (AMD EPYC), summing to 1.7 min.", "BoltzTraP2, band interpolation and search for valleys (18 atoms, 22 bands, 36 irreducible k-points): 2 s on 4 vCPUs (AMD EPYC).", "Together these used 18 vCPU-minutes."]}}